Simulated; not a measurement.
{"formula": "Hf3Ti3In2", "space_group": "Immm", "property": "plasma frequency and Fermi velocity", "method": {"name": "r²SCAN", "program": "The DFT code and BoltzTraP2 26.3.1", "known_error": "In our tests on 28 metals, its plasma frequencies missed the measured ones by 13% in the median and were mostly too high, most of all in the magnets Fe and FeSn, at 1.7 and 2.6 times the measured."}, "notes": ["BoltzTraP2 interpolated the bands from 11845 irreducible k-points. The sums over the Fermi surface are at 300 K, without spin–orbit coupling. The plasma frequency is Drude's, unscreened. All electrons are taken to have one mean free path λ, which isn't calculated. Correlations that make electrons heavier are left out.", "These are the figures of the magnetic order that is given, and can change much with that order."], "caution": "The crystal's structure or ground state is in some doubt; see the notes after the results.", "values": {"plasma_frequency_eV": 2.81, "rms_fermi_velocity_1e5_m_per_s": 2.79, "resistivity_times_mean_free_path_1e-16_ohm_m2": 19.5, "lowest_plasma_frequency_eV": 2.47, "highest_plasma_frequency_eV": 3.09, "resistivity_times_mean_free_path_along_best_axis_1e-16_ohm_m2": 14.8, "resistivity_times_mean_free_path_along_worst_axis_1e-16_ohm_m2": 33.6}, "structure": {"cell": {"a": 4.158, "b": 4.339, "c": 18.001}, "sites": [["Hf", "2a", 0, 0, 0], ["Hf", "4j", 0.5, 0, 0.3783], ["Ti", "2c", 0.5, 0.5, 0], ["Ti", "4j", 0.5, 0, 0.1217], ["In", "4i", 0, 0, 0.2496]], "relaxed_in": "r²SCAN", "starting_structure": "a calculated one from the Alexandria database"}, "ground_state": {"method": "r²SCAN", "program": "dft", "energy_above_hull_meV_per_atom": 62, "magnetic_order": "antiferromagnetic"}, "notes_on_the_results": {"notes": ["The plasma frequency is 3.09 eV along a, 2.84 along b and 2.47 along c, with a root mean square of 2.81. On their own k-mesh, these sums have 0.79 states per eV and atom at the Fermi level.", "The resistivity times λ is 14.8 × 10⁻¹⁶ Ω m² along a, 17.8 along b and 33.6 along c, with a harmonic mean of 19.5.", "The remaining notes are on the crystal's structure and ground state.", "Only some starts reach its moments, and DFT often gives such a metal moments that the real one lacks, so this one's may not be real."]}, "run_times": {"this_property": ["r²SCAN single point with band energies, 38 runs (16 atoms, 288 k-points, spin-polarised): from 95 s (bands at 623 k-points) to 6.8 min (bands at 624 k-points) on 16 vCPUs, summing to 2.1 h.", "BoltzTraP2, band interpolation and Boltzmann transport, 4 runs (16 atoms, 22 bands): from 6 s (69 irreducible k-points) to 15 s (1,453 irreducible k-points) on 4 vCPUs (AMD EPYC), summing to 34 s.", "BoltzTraP2, band interpolation and Boltzmann transport, 2 runs (16 atoms, 22 bands): 64 s (4,483 irreducible k-points) and 6.8 min (11,845 irreducible k-points) on 32 vCPUs (AMD EPYC).", "Together these used 38 vCPU-hours."]}}